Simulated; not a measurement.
{"formula": "Tl", "space_group": "P6_3/mmc", "property": "sound speeds, the Debye temperature, and rough estimates of the thermal conductivity", "method": {"name": "Christoffel's equation for sound, starting from the crystal as relaxed in AM05", "program": "VASP 6.6.1", "run_in": "AM05", "by_quantity": ["Debye temperature, longitudinal speed of sound, transverse speed of sound: AM05, from the elastic constants"], "in_general": "The elastic constants, from strained cells in the ground state's own method, give the speeds and the Debye temperature. Cahill's model gives the conductivity of a glass, and Slack's formula a rough one for the crystal, with no scattering calculated and the anharmonicity guessed from Poisson's ratio. In our test on 51 measured crystals, with r²SCAN's elastic constants, Slack's was typically off by a factor of 2.6, either way. The ground state's own program gives the stresses. Our own scripts fit the elastic constants to them, and apply the published formulas."}, "values": {"longitudinal_sound_speed_of_a_polycrystal_in_km/s": 1.9, "shear_sound_speed_of_a_polycrystal_in_km/s": 0.77, "Debye_mean_of_the_sound_speeds_in_km/s": 0.85, "highest_sound_speed_in_any_direction_in_km/s": 2.18, "lowest_sound_speed_in_any_direction_in_km/s": 0.61, "acoustic_impedance_of_a_polycrystal_in_MRayl": 22.2, "Debye_temperature_from_the_elastic_constants_in_K": 82, "least_lattice_thermal_conductivity_at_300_K_by_Cahill's_model_in_W/(m_K)": 0.2, "lattice_thermal_conductivity_at_300_K_by_Slack's_formula_in_W/(m_K)": null}, "structure": {"cell": {"a": 3.484, "c": 5.522}, "sites": [["Tl", "2c", "1/3", "2/3", 0.25]], "relaxed_in": "AM05", "starting_structure": "a measured one from the Crystallography Open Database"}, "notes_on_the_results": {"notes": ["Sound, from the elastic constants by VASP's AM05: in a polycrystal 1.90 km/s lengthwise and 0.77 in shear, from a bulk modulus of 33.1 GPa, a shear modulus of 6.9 GPa and a density of 11.69 g/cm³. Its acoustic impedance is 22.2 MRayl.", "The three waves' speeds in km/s are 1.83, 0.82 and 0.61 along a; 2.18, 0.82 and 0.82 along c. Over all directions they range from 0.61 to 2.18.", "Debye temperature: 82 K, from a mean speed of 0.85 km/s, which is over the single crystal's directions and weights the slowest waves most.", "Cahill's model gives 0.20 W/(m K) at 300 K for the conductivity that its lattice would have as a glass, which is roughly the least that it could have.", "In AM05 it is a metal, whose electrons carry and scatter heat, so Slack's estimate is left out."]}, "run_times": {"this_calculation": ["The learned potential PET-OMat, finite-difference Hessian to precondition DFT's relaxation, 4 runs (2 atoms): 1 to 12 s each on 4 vCPUs (AMD EPYC), summing to 25 s.", "VASP, AM05 relaxation in a fixed cell for the elastic constants, 4 runs (2 atoms, 7,935 k-points): from 45 s (1 step) to 8.2 min (3 steps) on 16 vCPUs, summing to 18 min.", "Together these used 4.7 vCPU-hours."]}}